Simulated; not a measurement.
{"formula": "LiNi6O6F", "space_group": "I4/mmm", "property": "refractive index and optical absorption", "method": {"name": "r²SCAN+U by independent particles, moved to HSE06's gap, without excitons, local fields, phonons or spin–orbit coupling", "program": "dft", "known_error": "We have no test on magnets, and in our tests on 54 other crystals with direct gaps over 1.2 eV, it missed the refractive index measured below the gap by 3% on average."}, "notes": ["In a magnet one shift for all transitions is crude, and those within an ion's own shell, which colour many such crystals, are missing. Its magnetic order, with its orbitals, has less symmetry than the given structure, and so adds to any difference between polarisations. Domains, or warmth, would average that part out.", "The onsets share the error of HSE06's gap. In our tests on 44 magnetic insulators of 3d metals, HSE06 missed the measured gap, mostly an edge of absorption, by 0.7 eV on average, and was usually too wide.", "The remaining notes are on the crystal's structure and ground state.", "In our tests on oxides of divalent Mn or Ni, the gap in r²SCAN with a U was mostly too narrow, by up to 1.8 eV.", "r²SCAN+U can choose the wrong magnetic order, or give one to a crystal that really has none."], "caution": "Some of these results are doubtful; see the notes after them.", "values": {"refractive_index_at_long_wavelengths": 2.08, "electronic_permittivity": 4.33, "refractive_index_at_589_nm": 2.14, "refractive_index_at_589_nm_by_polarisation": {"across c": 2.16, "along c": 2.1}, "birefringence_at_long_wavelengths": 0.05, "birefringence_at_589_nm": 0.057, "abbe_number": 26, "onset_of_direct_absorption_at_1_per_μm_eV": 4.92, "onset_above_band_gap_eV": 0.44, "onset_of_direct_absorption_at_10_per_μm_eV": 5.12, "direct_absorption_at_589_nm_per_μm": 0, "efficiency_of_an_ideal_solar_cell_0.5_μm_thick_by_direct_absorption_percent": 0.0}, "structure": {"cell": {"a": 2.944, "c": 29.312}, "sites": [["Li", "2a", 0, 0, 0], ["Ni", "4e", 0, 0, 0.1425], ["Ni", "4e", 0, 0, 0.2857], ["Ni", "4e", 0, 0, 0.4278], ["O", "4e", 0, 0, 0.0709], ["O", "4e", 0, 0, 0.2142], ["O", "4e", 0, 0, 0.3572], ["F", "2b", 0, 0, 0.5]], "relaxed_in": "r²SCAN+U (U = 2.4 eV on Ni)", "starting_structure": "a calculated one from the Materials Project"}, "ground_state": {"method": "r²SCAN+U", "program": "dft", "energy_above_hull_meV_per_atom": 30, "magnetic_order": "antiferromagnetic"}, "notes_on_the_results": {"notes": ["Every transition is moved up by 1.14 eV, which makes the least direct gap 4.86 eV, as in HSE06. The band gap in HSE06 is 4.48 eV, and without phonons nothing is absorbed between the two.", "The transition across r²SCAN+U's least direct gap is weak: its Kane energy 2|p|²/m is 0.22 eV, as a mean over polarisations (0.33 across c and 0.00 along c). That is summed over the 2 transitions within about 0.03 eV of the lowest. The first transition at that point whose mean Kane energy is 1 eV or more lies 0.31 eV higher.", "Some polarisation reaches 1 per μm at 4.88 eV, and at 4.99 eV all of them do, a spread of 0.11 eV. By axis, it is first reached at 4.90 eV across c and 4.98 eV along c.", "Up to 12 eV, the mean ε₂, smoothed by 0.1 eV, has peaks of 10 at 5.8 eV and 2.8 at 10.5 eV.", "The order of its spins splits polarisations that the given structure makes alike, so the spread of the onsets is unsure, and the birefringence may owe something to that order."]}, "run_times": {"this_property": ["HSE06 single point with band energies (28 atoms, 49 k-points, bands at 7 k-points, spin-polarised): 2.0 min on 16 vCPUs (Intel Xeon).", "r²SCAN+U single point with independent-particle optics (28 atoms, 196 k-points, 279 bands, k·p interpolation between the k-points, spin-polarised): 3.8 min on 16 vCPUs (Intel Xeon).", "r²SCAN+U single point with independent-particle optics (28 atoms, 196 k-points, 1 k-point for the optics, 102 empty bands, spin-polarised): 4.2 min on 16 vCPUs (Intel Xeon).", "Together these used 2.7 vCPU-hours."]}}